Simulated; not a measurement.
{"formula": "Cr4InGaC2", "space_group": "P-6m2", "property": "magnetic ground state among collinear orders", "method": {"name": "r²SCAN", "program": "dft", "known_error": "On metals of V to Ni other than oxides and halides in our tests, it told rightly whether a magnet has a net moment or is an antiferromagnet in 82 of 96, made strong magnets' net moments 14% too large on average, and gave moments to 13 of 22 that have no magnetic order. Its competing phases and elements may have used any of our builds. Put on one zero, their energies agreed within 0.13 meV per atom in nine of ten, but about one magnetic run in fifty ended in another state."}, "notes": ["The moments are spins alone, and a site's is that within a sphere whose radius is about 0.4 of its atom's shortest bond.", "A label such as Cr1 counts that element's sites, in the structure's order.", "The polarisation is averaged over about 0.1 eV.", "Moments that are too large can reverse the polarisation's sign, as they do in iron.", "r²SCAN puts the magnetic metals Cr, Fe and Co too low in energy beside many of their compounds, so one that has been made can seem unstable, most of all where that element is among its competing phases.", "In our tests r²SCAN made most magnetic metals' net moments too large, a few by over half. A weak moment can be several times too large, and even a large one may not be real."], "caution": "Some of these results are doubtful; see the notes after them.", "values": {"magnetic_order": "ferrimagnetic", "kind_of_order_is_decided_in_this_method": true, "net_moment_μB_per_formula_unit": 0.43, "magnetisation_T": 0.049, "site_moments_μB": {"Cr1": -1.87, "Cr2": 2.03, "In": -0.08, "Ga": 0.1}, "spin_polarisation_at_fermi_level_percent": 33, "list_of_orders": [{"order": "the ground state's order (spins opposed in all of the Cr1–Cr2 pairs at 2.64 Å, none of the Cr1–Cr1 pairs at 4.09 Å and none of the Cr2–Cr2 pairs at 4.66 Å)", "energy_meV_per_magnetic_atom": -99}, {"order": "spins opposed in all of the Cr1–Cr2 pairs at 2.64 Å, none of the Cr1–Cr1 pairs at 4.09 Å and all of the Cr2–Cr2 pairs at 4.66 Å", "energy_meV_per_magnetic_atom": -84}, {"order": "spins opposed in all of the Cr1–Cr2 pairs at 2.64 Å, all of the Cr1–Cr1 pairs at 4.09 Å and none of the Cr2–Cr2 pairs at 4.66 Å", "energy_meV_per_magnetic_atom": -54}, {"order": "parallel spins (0.7 to 1.9 μB on Cr)", "energy_meV_per_magnetic_atom": 0}]}, "structure": {"cell": {"a": 3.021, "c": 12.828}, "sites": [["Cr", "2g", 0, 0, 0.3394], ["Cr", "2h", "1/3", "2/3", 0.1812], ["In", "1a", 0, 0, 0], ["Ga", "1d", "1/3", "2/3", 0.5], ["C", "2i", "2/3", "1/3", 0.2595]], "relaxed_in": "r²SCAN", "starting_structure": "a calculated one from the Open Quantum Materials Database"}, "ground_state": {"method": "r²SCAN", "program": "dft", "energy_above_hull_meV_per_atom": 9}, "notes_on_the_results": {"notes": ["By their coarse meshes of k-points, the list's energies can be several meV off.", "Spins are opposed in all of the Cr1–Cr2 pairs at 2.68 Å and in none of the Cr1–Cr1 pairs at 3.02 Å.", "This is the lowest state found from 25 collinear starts. The list's distances and energies, per Cr, are from rougher runs with fewer k-points, on the structure relaxed from parallel spins. With the two compared states relaxed and with the full k-points, this state lies 116 meV per Cr below parallel spins. The list leaves out further states, from −40 up."]}}